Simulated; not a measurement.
{"series": "Responses to fields and strains: Fluorite oxides with 4 Gd on cation sites and 2 anion vacancies, in a cell of 32 formula units, as a (001) film at 0% strain", "what_changes": "the host", "about": "These values are gathered from the members' own records, and the series may have further members that aren't given here. A pair of members is compared in the methods that have both. The methods disagree on it if two put it in opposite orders, each by more than any stated margin, and it's otherwise too close to tell if one is within that margin. Signs are counted likewise. A percentage is null where the mean size is within the margin. Agreement between methods doesn't show that they're right.", "quantities": [{"quantity": "the polar phase's static permittivity normal to the film", "methods_and_checks": ["DFT, for one domain at 0 K, from structures that the learned potential PET-MAD proposed. Each functional has its own relaxations. Against measurements, the static permittivity of stress-free cells in r²SCAN+rVV10 had errors of −31 to +145% (8 values) in HfO2 and its alloys and −11 to +27% (6 values) in ZrO2 and its alloys."], "members": [{"member": "Hf0.5Zr0.5O2", "r²SCAN+rVV10": 27.2, "r²SCAN": 27.8, "PBEsol": 28.9, "LDA": 27.1}, {"member": "HfO2", "r²SCAN+rVV10": 24.2, "r²SCAN": 24.1, "PBEsol": 25.8, "LDA": 24.4}, {"member": "ZrO2", "note": "Its own record lists a doubt. Of two searches for the stress-free polar phase, before any neutral vacancy was added, the less distorted cell was kept, which lay 16% of the way to another phase or variant. The other, at 45%, was 22 meV per formula unit lower in r²SCAN+rVV10.", "r²SCAN+rVV10": 32.7, "r²SCAN": 32.0, "PBEsol": 33.0, "LDA": 47.1}], "agreement": {"margin": 0.3, "all methods": {"on_each_member's_sign": {"agree": 3, "disagree": 0}, "on_each_pair's_order": {"agree": 3, "disagree": 0}}, "r²SCAN against r²SCAN+rVV10": {"on_each_member's_sign": {"agree": 3, "disagree": 0}, "on_each_pair's_order": {"agree": 3, "disagree": 0}, "mean_difference": -0.0667, "mean_absolute_difference_as_percent_of_the_mean_size": 1.7, "mean_absolute_difference_in_changes_between_members_as_percent_of_their_mean_size": 15.3}, "PBEsol against r²SCAN+rVV10": {"on_each_member's_sign": {"agree": 3, "disagree": 0}, "on_each_pair's_order": {"agree": 3, "disagree": 0}, "mean_difference": 1.2, "mean_absolute_difference_as_percent_of_the_mean_size": 4.3, "mean_absolute_difference_in_changes_between_members_as_percent_of_their_mean_size": 16.5}, "LDA against r²SCAN+rVV10": {"on_each_member's_sign": {"agree": 3, "disagree": 0}, "on_each_pair's_order": {"agree": 3, "disagree": 0}, "mean_difference": 4.83, "mean_absolute_difference_as_percent_of_the_mean_size": 17.5, "mean_absolute_difference_in_changes_between_members_as_percent_of_their_mean_size": 170.6}}}, {"quantity": "the polar phase's e33, in C/m²", "methods_and_checks": ["DFT, for one domain at 0 K, from structures that the learned potential PET-MAD proposed. Each functional has its own relaxations. Signs are for an axis along the polarisation, as counted from the fluorite structure. This quantity wasn't checked against measurements in HfO2 or ZrO2."], "members": [{"member": "Hf0.5Zr0.5O2", "r²SCAN": -0.71, "PBEsol": -0.76, "LDA": -1.0}, {"member": "HfO2", "r²SCAN": -0.85, "PBEsol": -0.78, "LDA": -0.94}, {"member": "ZrO2", "note": "Its own record lists a doubt. Of two searches for the stress-free polar phase, before any neutral vacancy was added, the less distorted cell was kept, which lay 16% of the way to another phase or variant. The other, at 45%, was 22 meV per formula unit lower in r²SCAN+rVV10.", "r²SCAN": -0.9, "PBEsol": -1.02, "LDA": -0.77}]}, {"quantity": "the polar phase's d33 with its plane clamped, in pm/V", "methods_and_checks": ["DFT, for one domain at 0 K, from structures that the learned potential PET-MAD proposed. Each functional has its own relaxations. Signs are for an axis along the polarisation, as counted from the fluorite structure. This quantity wasn't checked against measurements in HfO2 or ZrO2."], "members": [{"member": "Hf0.5Zr0.5O2", "r²SCAN": -1.76, "PBEsol": -1.92, "LDA": -2.53}, {"member": "HfO2", "r²SCAN": -2.15, "PBEsol": -1.87, "LDA": -2.3}, {"member": "ZrO2", "note": "Its own record lists a doubt. Of two searches for the stress-free polar phase, before any neutral vacancy was added, the less distorted cell was kept, which lay 16% of the way to another phase or variant. The other, at 45%, was 22 meV per formula unit lower in r²SCAN+rVV10.", "r²SCAN": -2.45, "PBEsol": -2.86, "LDA": -2.06}]}, {"quantity": "the tetragonal phase's static permittivity normal to the film, with its fourfold axis in the film's plane", "methods_and_checks": ["DFT, for one domain at 0 K, from structures that the learned potential PET-MAD proposed. Each functional has its own relaxations. Against measurements, the static permittivity of stress-free cells in r²SCAN+rVV10 had errors of −31 to +145% (8 values) in HfO2 and its alloys and −11 to +27% (6 values) in ZrO2 and its alloys."], "members": [{"member": "Hf0.5Zr0.5O2", "note": "In every method the tetragonal cell has distorted with the cell's own period, and only 48 to 52% of the Hf and Zr that could have eight bonds keep them. That can halve its permittivity.", "r²SCAN+rVV10": 30.9, "r²SCAN": 32.2, "PBEsol": 32.1, "LDA": 28.5}, {"member": "HfO2", "note": "In every method the tetragonal cell has distorted with the cell's own period, and only 10 to 33% of the Hf and Zr that could have eight bonds keep them. That can halve its permittivity.", "r²SCAN": 28.6, "PBEsol": 29.4, "LDA": 29.8}, {"member": "ZrO2", "note": "In r²SCAN+rVV10, r²SCAN and PBEsol the tetragonal cell has distorted with the cell's own period, and only 19 to 43% of the Hf and Zr that could have eight bonds keep them. That can halve its permittivity. The other methods are in a less distorted form.", "r²SCAN": 36.9, "PBEsol": 37.2, "LDA": 35.7}]}, {"quantity": "the monoclinic phase's static permittivity normal to the film, with its long axis (when stress-free) along the film's normal and its twofold axis in the film's plane", "methods_and_checks": ["DFT, for one domain at 0 K, from structures that the learned potential PET-MAD proposed. Each functional has its own relaxations. Against measurements, the static permittivity of stress-free cells in r²SCAN+rVV10 had errors of −31 to +145% (8 values) in HfO2 and its alloys and −11 to +27% (6 values) in ZrO2 and its alloys."], "members": [{"member": "Hf0.5Zr0.5O2", "r²SCAN+rVV10": 15.9, "r²SCAN": 16.3, "PBEsol": 16.6, "LDA": 15.7}, {"member": "HfO2", "r²SCAN+rVV10": 15.1, "r²SCAN": 15.5, "PBEsol": 15.8, "LDA": 15.0}, {"member": "ZrO2", "r²SCAN+rVV10": 16.8, "r²SCAN": 17.3, "PBEsol": 17.5, "LDA": 16.4}], "agreement": {"margin": 0.2, "all methods": {"on_each_member's_sign": {"agree": 3, "disagree": 0}, "on_each_pair's_order": {"agree": 3, "disagree": 0}}, "r²SCAN against r²SCAN+rVV10": {"on_each_member's_sign": {"agree": 3, "disagree": 0}, "on_each_pair's_order": {"agree": 3, "disagree": 0}, "mean_difference": 0.433, "mean_absolute_difference_as_percent_of_the_mean_size": 2.7, "mean_absolute_difference_in_changes_between_members_as_percent_of_their_mean_size": 5.9}, "PBEsol against r²SCAN+rVV10": {"on_each_member's_sign": {"agree": 3, "disagree": 0}, "on_each_pair's_order": {"agree": 3, "disagree": 0}, "mean_difference": 0.7, "mean_absolute_difference_as_percent_of_the_mean_size": 4.4, "mean_absolute_difference_in_changes_between_members_as_percent_of_their_mean_size": 0.0}, "LDA against r²SCAN+rVV10": {"on_each_member's_sign": {"agree": 3, "disagree": 0}, "on_each_pair's_order": {"agree": 3, "disagree": 0}, "mean_difference": -0.233, "mean_absolute_difference_as_percent_of_the_mean_size": 1.5, "mean_absolute_difference_in_changes_between_members_as_percent_of_their_mean_size": 17.6}}}]}